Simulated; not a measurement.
{"formula": "Mn3PdAl4", "space_group": "Pmmm", "property": "relaxed structure and formation energy", "method": {"name": "r²SCAN", "program": "dft", "known_error": "On magnetic metals in our tests, it missed measured formation enthalpies by 0.08 eV per atom and volumes by 2% on average. Its competing phases and elements may have used any of our builds. Put on one zero, their energies agreed within 0.13 meV per atom in nine of ten, but about one magnetic run in fifty ended in another state."}, "notes": ["A learned potential took the relaxation's first steps, and DFT finished it. No distortion of lower symmetry was looked for, except any that an order of spins or orbitals brings, so the crystal may be unstable against one.", "The hull is built from a list of measured and predicted phases of these elements, in the same method. Most of those were relaxed by a learned potential and then loosely by DFT, which in a few left the potential's cell as it was.", "In our tests the cohesive energies of 22 transition metals missed by 0.4 eV per atom on average, and a compound carries its elements' errors in proportion.", "The states at the Fermi level are averaged over about 0.1 eV.", "A label such as Mn1 counts that element's sites, in the structure's order.", "The formation energy is relative to antiferromagnetic δ-Mn (lower in r²SCAN than its usual form), fcc Pd (ferromagnetic in r²SCAN, unlike the real metal; the moments lower that metal by about 10 meV per Pd atom) and fcc Al.", "Our list of phases has no other structure of this formula, so none was compared.", "r²SCAN can give a metal moments that are too large, or that the real one lacks, and can choose the wrong order.", "r²SCAN's large moments on Mn made several metals' volumes over 5% too large in our tests."], "values": {"formation_energy_eV_per_atom": -0.437, "energy_above_hull_meV_per_atom": 38, "cohesive_energy_eV_per_atom": 3.96, "band_gap_eV": 0.0, "states_at_fermi_level_per_eV_per_atom": 0.44, "unenhanced_sommerfeld_coefficient_mJ_per_K2_per_mol_of_atoms": 1.05, "density_g_per_cm3": 5.64, "volume_Å3_per_atom": 13.95, "magnetic_order": "antiferromagnetic", "kind_of_order_is_decided_in_this_method": true, "net_moment_μB_per_formula_unit": 0.0, "dimensions_of_bonding": 3, "is_polar": false, "nearest_neighbours_Å": {"Mn–Al": 2.62, "Pd–Al": 2.64}, "neighbours": {"Mn1": "8 Al at 2.64 Å and 4 Mn at 2.82 Å [cuboctahedron]", "Mn2": "8 Al (2 at 2.62, 4 at 2.64 and 2 at 2.69 Å), 2 Mn at 2.82 Å and 2 Pd at 2.89 Å [cuboctahedron]", "Pd": "8 Al (4 at 2.64 and 4 at 2.66 Å) and 4 Mn at 2.89 Å [cuboctahedron]", "Al1": "8 Mn (4 at 2.62 and 4 at 2.64 Å) and 4 Al at 2.85 Å [cuboctahedron]", "Al2": "4 Pd at 2.64 Å, 4 Mn at 2.69 Å and 4 Al at 2.87 Å [cuboctahedron]", "Al3": "6 Mn at 2.64 Å, 2 Pd at 2.66 Å and 4 Al (2 at 2.85 and 2 at 2.87 Å) [cuboctahedron]"}, "shortest_distances_of_other_pairs_Å": {"Pd–Pd": 3.42}, "lowest_mixture_of_other_formulas": [{"formula": "MnAl", "space_group": "P4/mmm", "share_of_atoms": 0.75, "formation_energy_eV_per_atom": -0.324, "structure_is_from": "the Materials Project"}, {"formula": "PdAl", "space_group": "P2_13", "share_of_atoms": 0.25, "formation_energy_eV_per_atom": -0.926, "structure_is_from": "the Materials Project"}], "energy_above_that_mixture_meV_per_atom": 38}, "structure": {"cell": {"a": 3.421, "b": 4.029, "c": 8.098}, "sites": [["Mn", "1a", 0, 0, 0], ["Mn", "2r", 0, 0.5, 0.2443], ["Pd", "1c", 0, 0, 0.5], ["Al", "1f", 0.5, 0.5, 0], ["Al", "1h", 0.5, 0.5, 0.5], ["Al", "2s", 0.5, 0, 0.2483]], "relaxed_in": "r²SCAN", "before_relaxation": {"source": "a calculated one from the Alexandria database", "space_group": "Pmmm", "cell": {"a": 3.427, "b": 3.944, "c": 7.977}, "sites": [["Mn", "1a", 0, 0, 0], ["Mn", "2r", 0, 0.5, 0.2424], ["Pd", "1c", 0, 0, 0.5], ["Al", "1f", 0.5, 0.5, 0], ["Al", "1h", 0.5, 0.5, 0.5], ["Al", "2s", 0.5, 0, 0.2433]]}}, "run_times": {"relaxation_and_ground_state": ["The learned potential PET-OMat, first guess at the structure, which DFT may not use (8 atoms): 9 s on 4 vCPUs (AMD EPYC).", "r²SCAN single point, 11 runs (8 atoms): from 9 s (80 k-points, spin-polarised) to 23 s (432 k-points, spin-polarised, light settings) on 4 vCPUs (AMD EPYC), summing to 2.7 min.", "r²SCAN single point, 21 runs (spin-polarised): from 5 s (16 atoms, 192 k-points, light settings) to 16 s (16 atoms, 216 k-points, light settings) on 16 vCPUs (AMD EPYC), summing to 4.2 min.", "r²SCAN relaxation, 5 runs (spin-polarised): from 11 s (16 atoms, 168 k-points, 5 steps) to 49 s (16 atoms, 192 k-points, 10 steps) on 16 vCPUs (AMD EPYC), summing to 2.0 min.", "r²SCAN single point with band energies (16 atoms, 360 k-points, bands at 198 k-points, spin-polarised): 27 s on 16 vCPUs (AMD EPYC).", "Together these used 2.0 vCPU-hours."]}}